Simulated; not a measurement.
{"formula": "Ca5MgTe6", "space_group": "C2/m", "property": "point defect", "of": {"defect": "Mn on Mg's site"}, "method": {"name": "HSE06 supercell at one k-point, with the atoms held where r²SCAN+rVV10 left them after a search in PBEsol, and corrected for its size", "program": "VASP 6.6.1, with our DFT code for the band gap and the permittivities, and pydefect 0.10.1 for the correction", "known_error": "Twelve levels of V to Ni in five semiconductors, none an oxide or halide, lay 0.2 eV too near the valence band on average and up to 0.75."}, "notes": ["Charges from +3 to −3 were calculated, in a supercell of 48 atoms whose images lie 11.8 Å apart. There, at one mean-value k-point, away from Γ, VASP relaxed 41 defect structures with PBEsol, and then, with r²SCAN+rVV10, the best at each charge that the defect held. A relaxation stops, often at its first step in the second functional, once it is predicted to gain under 4 meV more in the first or 8 meV in the second, and that gain is counted. One that runs out of steps may have up to 50 meV left. The size correction (after Kumagai and Oba) uses a static permittivity of 13.2 to 13.5 by axis.", "Where Mn has a partly filled d or f shell, its levels are less sure, since its structures and spins come from semilocal functionals, and a hybrid too can misplace such a shell.", "Only the nearest neighbours are listed, so longer bonds may be left out.", "The remaining notes are on the crystal's structure and ground state.", "The gap in r²SCAN+rVV10 is typically 20 to 30% too narrow, by our tests.", "With spin–orbit coupling a gap in r²SCAN+rVV10 is usually too narrow, so it needn't be nearer the real one than the gap without."], "structure": {"cell": {"a": 7.693, "b": 13.328, "c": 7.691, "beta": 109.49}, "sites": [["Ca", "2a", 0, 0, 0], ["Ca", "4g", 0, 0.3307, 0], ["Ca", "4h", 0, 0.166, 0.5], ["Mg", "2d", 0, 0.5, 0.5], ["Te", "4i", 0.2592, 0, 0.7438], ["Te", "8j", 0.2425, 0.3384, 0.7435]], "relaxed_in": "r²SCAN+rVV10", "starting_structure": "a calculated one from the Alexandria database"}, "values": {"host_band_gap_eV": 2.37, "stable_charges": [0], "transition_levels": []}, "ground_state": {"method": "r²SCAN+rVV10", "program": "our DFT code", "energy_above_hull_meV_per_atom": 21, "magnetic_order": "none"}, "repeats": [{"of": "the study of a defect in HSE06", "report": ["Our DFT code repeated one HSE06 run for each charge that counts, on the structure that was picked from VASP's runs, with its own PAW files. Counting from the valence-band top, it has no level in the gap. VASP's values are in brackets. The gap, the step from the supercell's k-point to the true valence-band top and the permittivity weren't repeated. Our DFT code's orbitals weren't examined, so VASP's runs decide which states count.", "VASP finds no donor level, and the states that our DFT code repeated give none. VASP finds no acceptor level, and the states that our DFT code repeated give none."], "run_times": {"this_calculation": ["Our DFT code, HSE06 single point, 4 runs (48 atoms, 1 k-point): from 2.2 min to 6.8 min (spin-polarised, charged cell) on 16 vCPUs (Intel Xeon), summing to 16 min.", "pydefect, finite-size charge corrections, 2 runs: 2 s each on 4 vCPUs (Intel Xeon).", "Our DFT code, r²SCAN+rVV10 single point with band energies (12 atoms, 4×4×4 k-mesh, bands at 26 k-points): 16 s on 16 vCPUs (Intel Xeon).", "Together these used 4.5 vCPU-hours."]}}], "notes_on_the_results": {"notes": ["VASP then ran HSE06 on five of the defect's structures and on the perfect cell, with the atoms held. Those are the states that were stable in r²SCAN or might become so, with any other spin that lay lowest in PBEsol but that neither of the two could hold, and the hybrid hasn't tested any other charge. The valence-band top is the perfect cell's highest level, moved by r²SCAN's step from its k-point to the true top, and the gap of 2.4 eV is HSE06's by our DFT code. These values leave out spin–orbit coupling, which narrows the ground state's gap by 0.27 eV.", "The defect is neutral at every Fermi level, with no level found in the gap. No positive state was found to be stable in the gap (though the crossing (+1/0) lies only 0.29 eV inside the valence band). No negative state was found to be stable in the gap (though the crossing (0/−1) lies only 0.33 eV inside the conduction band).", "Counting from the valence-band top, the study from r²SCAN+rVV10's energies, in the same gap, has no level in the gap.", "At a charge of 0, with five unpaired electrons and 98% of the atoms' spin on one Mn, it has 6 Te at 3.03 Å, where Mg had 6 Te at 3.05 Å.", "In HSE06 some of the charge is in a band at a charge of +3 and +2, so those are left out."]}, "run_times": {"this_property": ["Our DFT code, r²SCAN single point, 2 runs (12 atoms): 12 s (3×3×3 k-mesh) and 20 s (5×5×5 k-mesh) on 4 vCPUs (AMD EPYC).", "Our DFT code, r²SCAN single point with band energies (12 atoms, 3×3×3 k-mesh, bands at 73 k-points): 13 s on 16 vCPUs (AMD EPYC).", "Our DFT code, r²SCAN single point with band energies, 2 runs (12 atoms, 3×3×3 k-mesh): 17 s (bands at 23 k-points) and 18 s (bands at 32 k-points) on 4 vCPUs (AMD EPYC).", "Our DFT code, HSE06 single point with band energies, 2 runs (12 atoms, 3×3×3 k-mesh): 82 s (bands at 1 k-point) and 2.7 min (bands at 3 k-points) on 16 vCPUs (AMD EPYC).", "Our DFT code, r²SCAN single point with band energies (12 atoms, 4×4×4 k-mesh, bands at 4 k-points): 11 s on 4 vCPUs (AMD EPYC).", "Our DFT code, r²SCAN DFPT Γ-point phonons, permittivity and Born charges with their ground state (12 atoms, 36 k-points, further k-points of its own for the field's response): 73 s on 16 vCPUs (AMD EPYC).", "pydefect, finite-size charge corrections, 47 runs: 2 to 4 s each on 4 vCPUs, summing to 1.8 min.", "Its runs, timed or not, include those on the perfect crystal, and the semilocal search for the defect's structures."]}}